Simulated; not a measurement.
{"series": "cyclo[C(CHCH)CCHCHCHCH]*, on the clean faces of conductors", "what_changes": "the face", "about": "These values are gathered from the members' own records, and the series may have further members that aren't given here. A pair of members is compared in the methods that have both. The methods disagree on it if two put it in opposite orders, each by more than any stated margin, and it's otherwise too close to tell if one is within that margin. Signs are counted likewise. A percentage is null where the mean size is within the margin. Agreement between methods doesn't show that they're right.", "quantities": [{"quantity": "the energy of 8 CH4(g) → cyclo[C(CHCH)CCHCHCHCH]* + 13 H2(g), in eV", "methods_and_checks": ["Plane-wave PAW DFT. rev-vdW-DF2 made the structures and vibrations, from starts that learned potentials proposed, and r²SCAN+rVV10, optB88-vdW and RPBE are single points on those structures. optB88-vdW is close kin to rev-vdW-DF2, so their agreement shows little, and RPBE has no dispersion, so it binds large fragments too weakly. A star marks what is adsorbed. Each fragment is alone in its cell on a clean face, where a film that grows is crowded and rough. Energies are electronic, with no zero-point energy unless they say so. Against 9 binding energies of H, O and small molecules on Ru, Rh and Ir, derived from measurements, the mean absolute error was 0.33 eV (29% of the mean size) in rev-vdW-DF2, 0.49 (43%) in r²SCAN+rVV10, 0.33 (29%) in optB88-vdW and 0.29 (25%) in RPBE. In rev-vdW-DF2, all of them were too strong. RPBE's error is mostly that of NH₃ and two alkanes, which it binds too weakly or not at all. In rev-vdW-DF2, 7 differences between them of over 0.2 eV (0.61 on average) were 25% off, and 100% had the right sign. So rev-vdW-DF2 missed our pass mark (0.2 eV and 25%, with differences under 50% off and 85% right in sign). Trends between faces are barely tested. No measured case had a halogen, a precursor or a large ligand, or was on Mo or a compound."], "members": [{"member": "Mo(321)", "rev-vdW-DF2": 6.08, "r²SCAN+rVV10": 6.96, "optB88-vdW": 6.39, "RPBE": 9.25}, {"member": "Ru(10-15)", "rev-vdW-DF2": 6.03, "r²SCAN+rVV10": 6.79, "optB88-vdW": 6.33, "RPBE": 9.35}], "agreement": {"margin": 0.05, "all methods but RPBE": {"on_each_member's_sign": {"agree": 2, "disagree": 0}, "on_each_pair's_order": {"agree": 0, "disagree": 0, "too_close_to_tell": 1}}, "all methods": {"on_each_member's_sign": {"agree": 2, "disagree": 0}, "on_each_pair's_order": {"agree": 0, "disagree": 1}}, "r²SCAN+rVV10 against rev-vdW-DF2": {"on_each_member's_sign": {"agree": 2, "disagree": 0}, "on_each_pair's_order": {"agree": 0, "disagree": 0, "too_close_to_tell": 1}, "mean_difference": 0.82, "mean_absolute_difference_as_percent_of_the_mean_size": 13.5, "mean_absolute_difference_in_changes_between_members_as_percent_of_their_mean_size": null}, "optB88-vdW against rev-vdW-DF2": {"on_each_member's_sign": {"agree": 2, "disagree": 0}, "on_each_pair's_order": {"agree": 0, "disagree": 0, "too_close_to_tell": 1}, "mean_difference": 0.305, "mean_absolute_difference_as_percent_of_the_mean_size": 5.0, "mean_absolute_difference_in_changes_between_members_as_percent_of_their_mean_size": null}, "RPBE against rev-vdW-DF2": {"on_each_member's_sign": {"agree": 2, "disagree": 0}, "on_each_pair's_order": {"agree": 0, "disagree": 0, "too_close_to_tell": 1}, "mean_difference": 3.24, "mean_absolute_difference_as_percent_of_the_mean_size": 53.6, "mean_absolute_difference_in_changes_between_members_as_percent_of_their_mean_size": null}}}]}